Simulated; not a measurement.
{"formula": "Pb2(CO3)F2", "space_group": "Pbcn", "property": "elastic stiffness", "method": {"name": "r²SCAN, from the stresses under strains of about 1% with the atoms relaxed, at 0 K", "program": "dft", "known_error": "In our tests of r²SCAN on semiconductors and insulators without moments, the bulk modulus was typically 6% from the measured one (167 crystals), and the shear modulus 4%, mostly too high (57)."}, "notes": ["The constants are the independent ones, in Voigt's notation, with x along a and y in the plane of a and b.", "The first three moduli are a polycrystal's, as Hill's means of Reuss's and Voigt's bounds, and they give the sound speeds and the Debye temperature. The hydrostatic bulk modulus is a single crystal's, in the limit of zero pressure. The minimum conductivity is Cahill's estimate of what vibrations alone would carry in the same solid fully disordered, at high temperature, and isn't the crystal's.", "An elastically stable crystal can still have unstable vibrations.", "The values leave out spin–orbit coupling.", "The remaining notes are on the crystal's structure and ground state.", "The gap in r²SCAN is typically 20 to 30% too narrow, by our tests.", "With spin–orbit coupling a gap in r²SCAN is usually too narrow, so it needn't be nearer the real one than the gap without."], "values": {"bulk_modulus_GPa": 56.3, "shear_modulus_GPa": 21.1, "young_modulus_GPa": 56.3, "poisson_ratio": 0.33, "elastically_stable": true, "elastic_constants_GPa": {"C11": 100, "C12": 54.7, "C13": 45.7, "C22": 94.6, "C23": 39.2, "C33": 59.4, "C44": 24.5, "C55": 22.4, "C66": 22.8}, "density_g_per_cm3": 7.4, "hydrostatic_bulk_modulus_GPa": 53.4, "bulk_modulus_bounds_GPa": [53.4, 59.3], "shear_modulus_bounds_GPa": [20.7, 21.6], "universal_anisotropy_index": 0.34, "bulk_over_shear_modulus": 2.67, "young_moduli_along_x_y_z_GPa": [56.4, 59.5, 35.4], "linear_compressibilities_along_x_y_z_per_TPa": [1.94, 4.26, 12.5], "longitudinal_sound_speed_km_per_s": 3.38, "transverse_sound_speed_km_per_s": 1.69, "mean_sound_speed_km_per_s": 1.9, "debye_temperature_K": 232, "minimum_lattice_thermal_conductivity_W_per_m_K": 0.64}, "structure": {"cell": {"a": 8.074, "b": 8.341, "c": 6.83}, "sites": [["Pb", "8d", 0.1841, 0.1581, 0.0522], ["C", "4c", 0, 0.5188, 0.25], ["O", "4c", 0, 0.6731, 0.25], ["O", "8d", 0.1302, 0.4417, 0.1943], ["F", "8d", 0.1124, 0.1123, 0.3988]], "relaxed_in": "r²SCAN", "starting_structure": "a calculated one from the Materials Project"}, "ground_state": {"method": "r²SCAN", "program": "dft", "energy_above_hull_meV_per_atom": 0, "magnetic_order": "none"}, "run_times": {"this_property": ["r²SCAN relaxation in a fixed cell for the elastic constants, 7 runs (32 atoms, 48 k-points): from 13 s (1 step) to 40 s (6 steps) on 16 vCPUs (AMD EPYC), summing to 3.9 min."]}}